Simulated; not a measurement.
{"formula": "Si(PO4)(OH)", "space_group": "C2/c", "property": "band gap", "method": {"name": "HSE06, without phonons or spin–orbit coupling, but for the values that name the coupling", "program": "dft"}, "notes": ["Coordinates of k are in the reciprocal axes of the conventional cell."], "values": {"band_gap_eV": 7.91, "gap_type": "indirect", "valence_top_at": "zone-boundary point k = (0.5, 0.5, −0.5)", "conduction_bottom_at": "Γ", "least_direct_gap_eV": 8.0, "least_direct_gap_at": "Γ", "band_gap_with_spin_orbit_eV": 7.91}, "structure": {"cell": {"a": 6.854, "b": 6.91, "c": 6.86, "beta": 119.65}, "sites": [["H", "4e", 0, 0.5248, 0.25], ["Si", "4c", 0.25, 0.25, 0], ["P", "4e", 0, 0.12, 0.25], ["O", "4e", 0, 0.6655, 0.25], ["O", "8f", 0.1022, 0.2566, 0.1504], ["O", "8f", 0.1793, 0.0089, 0.9317]], "relaxed_in": "r²SCAN", "starting_structure": "a calculated one from the Materials Project"}, "ground_state": {"method": "r²SCAN", "program": "dft", "energy_above_hull_meV_per_atom": 16, "band_gap_eV": 6.72, "magnetic_order": "none"}, "notes_on_the_results": {"notes": ["Spin–orbit coupling doesn't change the gap in r²SCAN on this structure, and so is taken not to change HSE06's.", "The remaining notes are on the crystal's structure and ground state.", "The crystal's relaxation began in space group P2_1/c with 32 atoms in the primitive cell, and ended within 0.03 Å of the higher symmetry of space group C2/c."], "on_the_method": {"known_error": "In our tests on 19 crystals other than halides to which it gave over 6 eV, HSE06 missed the measured gap, mostly an edge of absorption, by 0.65 eV on average, and was usually too narrow."}}, "run_times": {"this_property": ["HSE06 single point with band energies (16 atoms, 45 k-points, bands at 3 k-points): 10 s on 16 vCPUs (AMD EPYC).", "r²SCAN+SOC single point with band energies (16 atoms, 64 k-points, with a search for the band edges over many further k-points): 10 s on 16 vCPUs (AMD EPYC).", "Together these used 5.3 vCPU-minutes.", "Of these, the runs added for a study of the band edges with spin–orbit coupling (methods run: r²SCAN+SOC) used 2.7 vCPU-minutes.", "A calculation may also rest on runs that weren't added for it."]}}